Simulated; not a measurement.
{"material": "amorphous SiO₂/largely crystalline HfO₂ with an oxide layer of 50% Ba and 50% Tl", "family": "dipole layers between amorphous silica and largely crystalline hafnia", "design": {"dopant": "Tl", "codopant": "Ba", "share": 50}, "added_cations_1e14_per_cm2": {"Ba": 3.63, "Tl": 3.63}, "method": "Learned potentials made this structure. NEP89 quenched the two films, and PET-MAD relaxed them, and then, with every mass set to 25 u, melted the middle of the stack at 5000 K, held it at 3200 K for 4.5 ps, cooled it to 1400 K in 9 ps and then to 100 K, and relaxed it. r²SCAN at 500 eV (PAW, Γ point, dipole correction) then relaxed it for up to 12 steps, towards 0.12 eV/Å. Atoms tagged 0 stayed where the potentials put them, and those tagged 2 moved as one body. The undoped stacks' and crystalline oxides' values were calculated beforehand in the DFT code, with the same PAW files. A threshold shift is the vacuum step of a blank, which is the same stack with a layer of HfO₂, less this stack's.", "check_against_measurements": "This method missed its check: for six elements, differences between mean shifts were 0.32 V off, where 0.25 was allowed and predicting no change gives 0.44. That supports a large change's direction, and not its size. The other quantities are unchecked. No measured shift was compared for Ba. No measured shift was compared for Tl.", "limits": "There is no silicon channel, gate metal or fixed charge, and the layer was put at the interface by hand. The potentials have no explicit long-range electrostatics. PET-MAD's energies favour large dipoles more than r²SCAN's do, so it probably exaggerates differences between layers. The slab's free faces can set its gap. The melt's height is fixed by an assumed volume for each oxide, which the added thickness mostly repeats.", "note": "This is one small glass. Its step scatters from glass to glass by 0.6 to 1.2 V, depending on the layer, so only the mean of many is a prediction. A state's shares are as the DFT code divides it among the atoms, and another division would give other shares.", "zero_of_the_shifts": "The blank only adds HfO₂ to HfO₂, which should shift nothing, yet its vacuum step lies 0.26 ± 0.05 V from that of the stack with no layer, for an unknown cause. So the zero of these shifts is unsure by about that much, and those from the blank were mostly more negative than the measured ones.", "threshold_shift_of_all_cells_V": {"mean": -1.198, "standard_error": 0.087, "cells": 123, "mean_from_the_stack_with_no_layer": -0.944}, "r2SCAN": {"vacuum_step_hafnia_less_silica_eV": -0.817, "slab_gap_eV": 3.057, "highest_filled_state_shares": {"O": 0.59, "Si": 0.03, "Hf": 0.0, "Ba": 0.01, "Tl": 0.37}, "lowest_empty_state_shares": {"O": 0.32, "Si": 0.02, "Hf": 0.06, "Ba": 0.02, "Tl": 0.57}, "threshold_shift_V": -0.473, "largest_force_left_eV_per_angstrom": 0.083, "dopants": {"Ba": {"effective_coordination_number": 5.61, "oxygen_bond_angstrom": 2.705, "share_of_its_oxygens_on_Si": 0.68, "share_of_its_oxygens_on_Hf": 0.36}, "Tl": {"effective_coordination_number": 3.27, "oxygen_bond_angstrom": 2.586, "share_of_its_oxygens_on_Si": 0.83, "share_of_its_oxygens_on_Hf": 0.17}}, "Si_O_Si_bridges": 42, "oxygens_on_one_Si": 11, "O_O_bonds": 0}, "structure_from_the_learned_potentials": {"cell_angstrom": [10.5, 10.5, 29.0], "elements": "O O O Si O Si Si Si Si O O O Si O O Si O O Si O Si O O Si O Si O Si O Si O O O O O Si O O Si O Si O O O O O O Si O O O O O O O Si O Si Si Si Si O Si O O O O O Si O O O O Hf O Hf Hf O O O O O O O O O Hf Hf O O O Hf O Hf O O O O Hf O Hf O O O Hf O Hf Hf O O O O Hf Hf Hf O Hf Hf O Hf O O O Hf Hf Hf O O O Hf O Hf O O O O O O O O Hf O O O O O Ba Tl O Tl Tl Tl O O Ba O Ba Ba", "tags": "10100111100101111100001100001000111111010101001000010001111010110101010022122122122221112121112222212211211121221221111211112212122111212111122211111111111111", "positions_angstrom": [[2.448, 5.184, 10.268], [8.64, 5.703, 7.349], [2.246, 9.758, 8.858], [5.654, 4.928, 6.539], [6.681, 10.021, 8.648], [6.237, 1.067, 8.938], [0.077, 2.829, 13.743], [3.703, 7.115, 14.087], [1.516, 4.743, 9.094], [6.353, 4.644, 7.986], [8.553, 8.902, 7.231], [0.85, 2.01, 12.48], [1.719, 0.686, 8.33], [8.528, 0.619, 11.788], [9.5, 6.03, 11.186], [9.442, 9.942, 11.153], [5.099, 1.116, 10.084], [0.491, 10.119, 11.454], [2.967, 1.622, 5.761], [2.766, 3.223, 5.45], [8.082, 9.222, 8.728], [2.188, 3.916, 7.819], [7.922, 7.804, 9.582], [1.476, 0.93, 11.45], [8.873, 7.211, 5.202], [7.969, 4.474, 8.196], [9.904, 9.843, 5.19], [2.728, 4.519, 6.403], [0.51, 4.374, 13.564], [0.227, 0.651, 5.731], [0.451, 7.987, 6.571], [4.494, 1.259, 5.267], [8.99, 3.225, 11.498], [9.221, 10.025, 9.544], [8.091, 4.646, 9.739], [2.954, 8.387, 9.08], [1.523, 1.391, 9.827], [7.056, 6.794, 12.009], [8.563, 2.838, 5.808], [3.999, 2.706, 11.964], [8.208, 5.837, 5.778], [7.515, 1.847, 9.632], [2.876, 1.287, 7.355], [6.575, 2.311, 12.023], [8.455, 3.114, 7.422], [5.592, 3.574, 5.674], [4.84, 7.249, 15.214], [9.53, 8.482, 6.017], [0.432, 0.506, 7.346], [6.58, 5.996, 5.731], [1.726, 0.815, 5.069], [3.525, 7.885, 10.389], [4.114, 5.325, 6.665], [0.811, 6.047, 8.358], [7.326, 1.817, 5.392], [8.261, 7.23, 11.103], [2.783, 0.234, 12.081], [5.081, 1.618, 11.665], [3.765, 10.141, 13.283], [1.43, 6.865, 7.106], [7.934, 2.024, 11.209], [1.761, 5.754, 5.954], [9.441, 4.499, 10.605], [0.181, 4.012, 9.72], [8.563, 4.352, 5.122], [5.191, 0.304, 12.678], [5.712, 1.647, 7.506], [3.754, 5.839, 13.106], [5.797, 2.002, 5.935], [9.096, 8.494, 11.775], [2.737, 7.598, 7.736], [9.898, 2.016, 5.427], [8.203, 3.032, 22.118], [9.677, 10.031, 23.503], [3.799, 8.509, 13.13], [9.679, 3.031, 23.503], [1.84, 8.281, 22.399], [6.326, 8.225, 20.159], [0.473, 4.779, 23.87], [2.953, 6.531, 22.115], [9.635, 4.68, 20.203], [5.674, 6.533, 21.921], [8.532, 1.282, 23.931], [3.28, 4.781, 23.929], [8.201, 6.534, 22.119], [5.948, 3.369, 15.252], [5.689, 2.877, 19.819], [2.861, 5.172, 18.447], [0.472, 8.282, 23.873], [3.967, 6.854, 18.758], [5.673, 10.031, 21.922], [5.451, 10.046, 19.765], [4.491, 4.507, 19.577], [0.226, 6.521, 19.706], [0.426, 3.03, 21.915], [5.721, 1.281, 23.878], [2.955, 3.031, 22.114], [8.532, 8.283, 23.931], [4.427, 3.03, 23.505], [4.38, 1.387, 20.271], [7.09, 1.282, 22.407], [3.279, 1.282, 23.928], [9.839, 3.656, 17.784], [8.96, 1.048, 16.734], [7.092, 4.782, 22.405], [9.085, 6.59, 18.629], [5.647, 6.373, 19.639], [0.389, 10.17, 19.711], [0.424, 10.03, 21.916], [6.942, 4.74, 20.288], [0.424, 6.532, 21.916], [8.533, 4.784, 23.93], [8.086, 0.726, 18.519], [7.088, 8.283, 22.408], [1.842, 4.78, 22.399], [1.144, 8.331, 20.139], [5.492, 3.999, 16.991], [3.051, 1.347, 18.747], [1.688, 4.886, 20.229], [4.424, 10.031, 23.506], [1.305, 6.34, 18.027], [7.081, 2.995, 18.245], [4.594, 2.41, 17.944], [8.317, 4.76, 18.66], [1.841, 1.282, 22.399], [9.677, 6.532, 23.502], [6.407, 10.302, 18.053], [5.721, 4.78, 23.875], [2.172, 7.187, 14.696], [4.424, 6.53, 23.505], [5.676, 3.03, 21.921], [0.18, 1.976, 16.966], [3.665, 4.7, 16.695], [3.708, 9.947, 18.803], [3.279, 8.281, 23.927], [9.14, 9.645, 19.101], [0.472, 1.282, 23.87], [9.771, 1.59, 19.439], [9.027, 2.499, 14.026], [1.663, 1.338, 20.309], [0.413, 3.191, 19.812], [2.952, 10.032, 22.115], [8.201, 10.032, 22.118], [5.72, 8.281, 23.88], [1.803, 3.022, 18.241], [3.575, 0.119, 14.779], [7.036, 1.108, 14.777], [7.722, 4.652, 13.902], [6.511, 5.614, 17.867], [0.132, 6.051, 15.552], [4.88, 5.147, 10.909], [6.835, 7.987, 14.182], [6.943, 1.165, 20.269], [1.258, 0.384, 17.872], [3.213, 3.496, 14.183], [0.859, 2.315, 15.157], [1.536, 6.855, 11.997], [3.072, 8.601, 16.746]]}, "structure_after_r2SCAN": {"cell_angstrom": [10.5, 10.5, 29.0], "elements": "O O O Si O Si Si Si Si O O O Si O O Si O O Si O Si O O Si O Si O Si O Si O O O O O Si O O Si O Si O O O O O O Si O O O O O O O Si O Si Si Si Si O Si O O O O O Si O O O O Hf O Hf Hf O O O O O O O O O Hf Hf O O O Hf O Hf O O O O Hf O Hf O O O Hf O Hf Hf O O O O Hf Hf Hf O Hf Hf O Hf O O O Hf Hf Hf O O O Hf O Hf O O O O O O O O Hf O O O O O Ba Tl O Tl Tl Tl O O Ba O Ba Ba", "tags": "10100111100101111100001100001000111111010101001000010001111010110101010022122122122221112121112222212211211121221221111211112212122111212111122211111111111111", "positions_angstrom": [[2.448, 5.168, 10.271], [8.64, 5.703, 7.349], [2.233, 9.757, 8.873], [5.654, 4.928, 6.539], [6.681, 10.021, 8.648], [6.264, 1.079, 8.932], [0.315, 3.064, 13.637], [3.87, 7.314, 13.98], [1.526, 4.744, 9.087], [6.353, 4.644, 7.986], [8.553, 8.902, 7.231], [0.99, 2.157, 12.408], [1.719, 0.686, 8.33], [8.549, 0.633, 11.774], [9.541, 6.04, 11.121], [9.503, 9.982, 11.126], [5.156, 1.168, 10.096], [0.532, 10.248, 11.452], [2.967, 1.622, 5.761], [2.766, 3.223, 5.45], [8.082, 9.222, 8.728], [2.188, 3.916, 7.819], [7.931, 7.816, 9.588], [1.547, 1.035, 11.399], [8.873, 7.211, 5.202], [7.969, 4.474, 8.196], [9.904, 9.843, 5.19], [2.728, 4.519, 6.403], [0.703, 4.6, 13.356], [0.227, 0.651, 5.731], [0.451, 7.987, 6.571], [4.494, 1.259, 5.267], [9.084, 3.207, 11.441], [9.245, 10.026, 9.523], [8.089, 4.636, 9.74], [2.957, 8.39, 9.077], [1.552, 1.456, 9.777], [7.158, 6.849, 12.049], [8.563, 2.838, 5.808], [4.1, 2.873, 11.9], [8.208, 5.837, 5.778], [7.576, 1.834, 9.583], [2.876, 1.287, 7.355], [6.668, 2.407, 11.967], [8.455, 3.114, 7.422], [5.592, 3.574, 5.674], [5.022, 7.472, 15.093], [9.53, 8.482, 6.017], [0.432, 0.506, 7.346], [6.58, 5.996, 5.731], [1.726, 0.815, 5.069], [3.569, 7.875, 10.363], [4.114, 5.325, 6.665], [0.811, 6.047, 8.358], [7.326, 1.817, 5.392], [8.334, 7.255, 11.094], [2.883, 0.347, 11.962], [5.157, 1.753, 11.648], [3.814, 10.289, 13.22], [1.43, 6.865, 7.106], [7.997, 2.046, 11.149], [1.761, 5.754, 5.954], [9.471, 4.503, 10.56], [0.174, 4.005, 9.64], [8.563, 4.352, 5.122], [5.251, 0.498, 12.727], [5.712, 1.647, 7.506], [3.914, 6.024, 13.021], [5.797, 2.002, 5.935], [9.219, 8.51, 11.724], [2.737, 7.598, 7.736], [9.898, 2.016, 5.427], [8.511, 3.312, 21.98], [9.985, 10.311, 23.364], [3.933, 8.679, 13.014], [9.986, 3.311, 23.364], [2.147, 8.561, 22.261], [6.648, 8.501, 20.015], [0.78, 5.059, 23.732], [3.26, 6.811, 21.977], [9.954, 4.958, 20.065], [5.981, 6.813, 21.783], [8.839, 1.562, 23.793], [3.588, 5.061, 23.791], [8.509, 6.814, 21.981], [6.228, 3.576, 15.11], [6.002, 3.151, 19.685], [3.217, 5.433, 18.334], [0.78, 8.562, 23.735], [4.299, 7.123, 18.622], [5.98, 10.311, 21.783], [5.783, 10.319, 19.614], [4.811, 4.792, 19.497], [0.555, 6.794, 19.572], [0.734, 3.31, 21.776], [6.029, 1.56, 23.74], [3.263, 3.311, 21.976], [8.84, 8.563, 23.793], [4.734, 3.31, 23.367], [4.697, 1.658, 20.132], [7.398, 1.562, 22.268], [3.587, 1.562, 23.79], [10.154, 3.928, 17.645], [9.291, 1.326, 16.614], [7.399, 5.062, 22.267], [9.433, 6.864, 18.469], [5.977, 6.644, 19.495], [0.7, 10.452, 19.581], [0.731, 10.31, 21.778], [7.272, 5.016, 20.149], [0.732, 6.812, 21.778], [8.841, 5.064, 23.792], [8.42, 1.005, 18.387], [7.396, 8.562, 22.27], [2.15, 5.059, 22.261], [1.462, 8.611, 19.989], [5.835, 4.248, 16.842], [3.376, 1.6, 18.614], [2.007, 5.159, 20.089], [4.731, 10.31, 23.368], [1.647, 6.602, 17.895], [7.398, 3.278, 18.101], [4.905, 2.697, 17.822], [8.646, 5.039, 18.526], [2.148, 1.561, 22.26], [9.985, 6.812, 23.364], [6.738, 10.602, 17.908], [6.029, 5.06, 23.737], [2.362, 7.355, 14.639], [4.732, 6.81, 23.367], [5.984, 3.31, 21.782], [0.511, 2.248, 16.844], [4.01, 4.961, 16.585], [4.056, 10.215, 18.639], [3.587, 8.561, 23.789], [9.466, 9.918, 18.948], [0.78, 1.562, 23.732], [10.094, 1.868, 19.319], [9.278, 2.753, 13.996], [1.99, 1.622, 20.174], [0.736, 3.468, 19.679], [3.259, 10.311, 21.977], [8.508, 10.312, 21.98], [6.028, 8.561, 23.742], [2.116, 3.277, 18.098], [3.482, 0.223, 14.704], [7.358, 1.31, 14.674], [8.105, 4.953, 13.991], [6.84, 5.886, 17.72], [0.391, 6.319, 15.647], [4.94, 5.349, 10.777], [6.965, 8.23, 14.101], [7.264, 1.451, 20.129], [1.573, 0.636, 17.751], [3.473, 3.75, 14.124], [1.152, 2.625, 15.036], [1.563, 6.815, 12.037], [3.221, 8.837, 16.665]]}, "run_times": ["melt and quench of 2 cells with the learned potential PET-MAD, 64 runs (158 atoms): 1,939 to 5,186 s each on 4 vCPUs (AMD EPYC, Intel Xeon).", "r²SCAN relaxation, 123 runs (158 atoms): 122 to 1,612 s each on 16 vCPUs (AMD EPYC, Intel Xeon).", "HSE06 single point, 4 runs (158 atoms): 371 to 1,193 s each on 16 vCPUs (AMD EPYC, Intel Xeon)."]}